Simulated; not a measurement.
{"formula": "Cs2PuB2O7", "space_group": "C2/c", "property": "band gap", "method": {"name": "HSE06, without phonons or spin–orbit coupling", "program": "dft", "known_error": "We have no test on such magnets, and in our tests on four magnetic dioxides of actinides HSE06 missed the measured gap by 0.3 eV on average."}, "notes": ["Spin–orbit coupling, which is left out, splits a partly filled f shell, and may change this gap markedly.", "The remaining notes are on the crystal's structure and ground state.", "A partly filled 5f shell has several states in r²SCAN, and a calculation can end in one that is up to 0.1 eV per atom above the lowest, with another gap and another ranking of the magnetic orders.", "r²SCAN puts the filled 5f levels of plutonium too high and the empty ones too low, so the real gap may be much wider than r²SCAN's, as it was by 1.5 to 2 eV in our tests of three dioxides.", "r²SCAN can choose the wrong magnetic order, or give one to a crystal that really has none."], "caution": "The crystal's structure or ground state is in some doubt; see the notes after the results.", "values": {"band_gap_eV": 2.98, "gap_type": "direct", "valence_top_at": "Γ", "conduction_bottom_at": "Γ", "least_direct_gap_eV": 2.98, "band_gap_with_spin_orbit_eV": null}, "structure": {"cell": {"a": 13.177, "b": 5.327, "c": 13.332, "beta": 117.17}, "sites": [["Cs", "8f", 0.1009, 0.2166, 0.6504], ["Pu", "4c", 0.25, 0.25, 0], ["B", "8f", 0.0866, 0.2567, 0.3533], ["O", "4e", 0, 0.1691, 0.25], ["O", "8f", 0.1192, 0.4998, 0.8671], ["O", "8f", 0.1321, 0.0782, 0.4354], ["O", "8f", 0.1888, 0.3149, 0.0934]], "relaxed_in": "r²SCAN", "starting_structure": "a guess, made by putting other elements into another crystal's structure, and relaxing or resizing it with learned potentials"}, "ground_state": {"method": "r²SCAN", "program": "dft", "energy_above_hull_meV_per_atom": 0, "band_gap_eV": 1.41, "band_gap_with_spin_orbit_eV": 1.26, "magnetic_order": "ferromagnetic", "kind_of_order_is_decided_in_this_method": false}, "notes_on_the_results": {"notes": ["Both edges belong to the majority spin.", "HSE06 with spin–orbit coupling isn't set up here for magnets. The change that the coupling makes in r²SCAN would leave a gap of 2.83 eV, but what it does to this partly filled shell there needn't hold in HSE06.", "The remaining notes are on the crystal's structure and ground state.", "The ground state's moments on plutonium are the spins alone, without the orbital moments that spin–orbit coupling brings. The real moments on plutonium, and their order, may be quite different, or they may vanish.", "The magnetic order is undecided, since the lowest states are too close to rank with confidence.", "The gap depends on the order: in r²SCAN and on the same k-points, another state, with opposed spins and no net moment, has a gap that is 0.10 eV wider."]}, "run_times": {"this_property": ["HSE06 single point with band energies, 2 runs (24 atoms, 25 k-points, bands at 8 k-points, spin-polarised): 14 to 18 min each on 16 vCPUs (Intel Xeon).", "PBEsol+U single point, 2 runs (24 atoms, 9 k-points, spin-polarised): 21 to 30 s each on 4 vCPUs (Intel Xeon).", "PBEsol+U search for the lowest filling of the orbitals (24 atoms, 9 k-points, spin-polarised, light settings): 72 s on 4 vCPUs (Intel Xeon).", "Together these used 8.7 vCPU-hours."]}}